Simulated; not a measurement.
{"formula": "Ta4NbSn2", "space_group": "R-3m", "property": "plasma frequency and Fermi velocity", "method": {"name": "r²SCAN", "program": "The DFT code and BoltzTraP2 26.3.1", "known_error": "In our tests on 28 metals, its plasma frequencies missed the measured ones by 13% in the median and were mostly too high, most of all in the magnets Fe and FeSn, at 1.7 and 2.6 times the measured."}, "notes": ["BoltzTraP2 interpolated the bands from 1175 irreducible k-points. The sums over the Fermi surface are at 300 K, without spin–orbit coupling. The plasma frequency is Drude's, unscreened. All electrons are taken to have one mean free path λ, which isn't calculated. Correlations that make electrons heavier are left out."], "values": {"plasma_frequency_eV": 3.36, "rms_fermi_velocity_1e5_m_per_s": 3.53, "resistivity_times_mean_free_path_1e-16_ohm_m2": 16.9, "lowest_plasma_frequency_eV": 3.18, "highest_plasma_frequency_eV": 3.44, "resistivity_times_mean_free_path_along_best_axis_1e-16_ohm_m2": 15.8, "resistivity_times_mean_free_path_along_worst_axis_1e-16_ohm_m2": 19.9}, "structure": {"cell": {"a": 4.769, "c": 20.075}, "sites": [["Ta", "6c", 0, 0, 0.1352], ["Ta", "6c", 0, 0, 0.4301], ["Nb", "3a", 0, 0, 0], ["Sn", "6c", 0, 0, 0.2782]], "relaxed_in": "r²SCAN", "starting_structure": "a calculated one from the Alexandria database"}, "ground_state": {"method": "r²SCAN", "program": "dft", "energy_above_hull_meV_per_atom": 87, "magnetic_order": "none"}, "notes_on_the_results": {"notes": ["The plasma frequency is 3.44 eV in the ab plane and 3.18 along c, with a root mean square of 3.36. On their own k-mesh, these sums have 0.65 states per eV and atom at the Fermi level.", "The resistivity times λ is 15.8 × 10⁻¹⁶ Ω m² in the ab plane and 19.9 along c, with a harmonic mean of 16.9."]}, "run_times": {"this_property": ["r²SCAN single point with band energies, 2 runs (7 atoms, 320 k-points): 13 s (bands at 72 k-points) and 20 s (bands at 168 k-points) on 4 vCPUs (AMD EPYC).", "r²SCAN single point with band energies, 5 runs (7 atoms, 320 k-points): from 9 s (bands at 512 k-points) to 15 s (bands at 1,175 k-points) on 16 vCPUs (AMD EPYC), summing to 60 s.", "BoltzTraP2, band interpolation and Boltzmann transport, 4 runs (7 atoms, 5 bands): from 4 s (72 irreducible k-points) to 11 s (1,175 irreducible k-points) on 4 vCPUs (AMD EPYC), summing to 24 s.", "Together these used 20 vCPU-minutes."]}}